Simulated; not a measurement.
{"formula": "In2W3O12", "space_group": "Pbcn", "property": "Bader charges", "method": {"name": "r²SCAN, with Bader's analysis of the density", "program": "our DFT code", "known_error": "In our tests on over 100 crystals, our DFT code's and VASP's mean charges of an element differed by 0.01 e in the median, and by about 0.3 e at most, in perchlorates, where our DFT code's match a calculation with all the electrons."}, "notes": ["A Bader charge is not an oxidation state: in a salt it's usually smaller, and in an alloy it also counts how the atoms share the space.", "Our own script averages the atoms' charges, and gives any maximum of the density on a bond between two like atoms of a non-metal or metalloid to those atoms.", "The values leave out spin–orbit coupling.", "The remaining notes are on the crystal's structure and ground state.", "In a wide-gap oxide of Ti, V, Nb, Ta, Mo or W, the gap in r²SCAN is typically 0 to 15% below the measured edge of absorption, by our tests."], "structure": {"cell": {"a": 13.412, "b": 9.7, "c": 9.796}, "sites": [["In", "8d", 0.1191, 0.2508, 0.0362], ["W", "4c", 0, 0.5243, 0.25], ["W", "8d", 0.1453, 0.1012, 0.3791], ["O", "8d", 0.0282, 0.175, 0.4184], ["O", "8d", 0.0574, 0.3718, 0.876], ["O", "8d", 0.0924, 0.4181, 0.1742], ["O", "8d", 0.1402, 0.0798, 0.9039], ["O", "8d", 0.1736, 0.1334, 0.2049], ["O", "8d", 0.2372, 0.1749, 0.4866]], "relaxed_in": "r²SCAN", "starting_structure": "a calculated one from the Materials Project"}, "values": {"mean_charges_e": {"In": 2.15, "W": 3.01, "O": -1.11}, "mean_basin_volumes_Å3": {"In": 11.3, "W": 12.1, "O": 18.7}}, "ground_state": {"method": "r²SCAN", "program": "our DFT code", "energy_above_hull_meV_per_atom": 9, "magnetic_order": "none"}, "notes_on_the_results": {"notes": ["The basins leave out 11% of the cell, where the density is under 0.001 electrons per bohr³."]}, "run_times": {"this_property": ["Our DFT code, r²SCAN single point with Bader charges (68 atoms, 36 k-points): 42 s on 16 vCPUs (AMD EPYC)."]}}